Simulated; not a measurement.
{"formula": "Ti5Te", "space_group": "Cmmm", "property": "Bader charges", "method": {"name": "r²SCAN, with Bader's analysis of an all-electron density by linearised augmented plane waves (LAPW), on the structure that was relaxed by PAW", "program": "The DFT code, after a first analysis in the DFT code", "known_error": "LAPW is used since a first analysis by PAW showed a very flat density between the atoms. There a small change of the density can create, remove or multiply the electrons outside the atoms, and the DFT code warns that even a small error or strain can change an atom's charge by over 1 e. We give no figure for LAPW's own error, and these values are for one functional, one volume and one k-mesh, and for its default basis. A larger basis can still change or remove a faint maximum."}, "notes": ["Sites are numbered by element in the order of the structure's list, and are given only where an element's atoms differ by 0.05 e or more.", "A Bader charge is not an oxidation state: in a salt it's usually smaller, and in an alloy it also counts how the atoms share the space.", "Our own script averages the atoms' charges, and gives any maximum of the density on a bond between two like atoms of a non-metal or metalloid to those atoms.", "Electrons between the atoms, as in an electride, count as an atom's unless the density has a maximum there.", "The values leave out spin–orbit coupling.", "The remaining notes are on the crystal's structure and ground state.", "r²SCAN can give a metal moments that are too large, or that the real one lacks, and can choose the wrong order."], "values": {"mean_charges_e": {"Ti": 0.39, "Te": -1.62}, "charges_of_unlike_sites_e": {"Ti1": 0.5, "Ti2": 0.35, "Ti3": 0.36}, "mean_basin_volumes_Å3": {"Ti": 15.3, "Te": 29.3}, "electrons_outside_the_atoms_per_formula_unit": 0.32}, "structure": {"cell": {"a": 4.103, "b": 13.102, "c": 3.983}, "sites": [["Ti", "2a", 0, 0, 0], ["Ti", "4i", 0, 0.3268, 0], ["Ti", "4j", 0, 0.1728, 0.5], ["Te", "2c", 0.5, 0, 0.5]], "relaxed_in": "r²SCAN", "starting_structure": "a calculated one from the Alexandria database"}, "ground_state": {"method": "r²SCAN", "program": "dft", "energy_above_hull_meV_per_atom": 75, "magnetic_order": "antiferromagnetic"}, "notes_on_the_results": {"notes": ["The density has maxima away from the nuclei, whose 0.32 electrons per formula unit belong to no atom.", "Those maxima are faint: on the way to a nearby nucleus the density falls by at most 0.23%. The charges of a formula unit's atoms add up to the electrons outside the atoms, and so depend on them too.", "A run by PAW on the same build, with a cutoff of 700 eV, has 0.31 electrons per formula unit outside the atoms, and the same charges within 0.01 e.", "The LAPW run was spin-polarised, and its cell of 12 atoms ended with an absolute magnetisation of 4.05 μB, for the first analysis's 3.97."]}, "run_times": {"this_property": ["r²SCAN single point with Bader charges (12 atoms, 486 k-points, spin-polarised): 1.8 min on 16 vCPUs (AMD EPYC).", "r²SCAN all-electron LAPW single point with Bader charges (12 atoms, 486 k-points, spin-polarised): 33 min on 4 vCPUs (Intel Xeon).", "r²SCAN single point with Bader charges (12 atoms, 486 k-points, spin-polarised, 700 eV cutoff): 12 min on 4 vCPUs (Intel Xeon).", "Together these used 3.5 vCPU-hours."]}}